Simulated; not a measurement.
{"formula": "Lu2Ge2O7", "space_group": "P4_12_12", "property": "relaxed structure and formation energy", "method": {"name": "r²SCAN", "program": "dft", "known_error": "On oxides and halides in our tests, it missed measured formation enthalpies by 0.07 eV per atom and volumes by 1% on average. Its competing phases and elements may have used one too. Put on one zero, their energies agreed within 0.13 meV per atom in nine of ten, but about one magnetic run in fifty ended in another state."}, "notes": ["A learned potential took the relaxation's first steps, and DFT finished it. No distortion of lower symmetry was looked for, except any that an order of spins or orbitals brings, so the crystal may be unstable against one.", "The hull is built from a list of measured and predicted phases of these elements, in the same method. Most of those were relaxed by a learned potential and then loosely by DFT, which in a few left the potential's cell as it was.", "A label such as O1 counts that element's sites, in the structure's order.", "The formation energy is relative to hcp Lu (ferromagnetic in r²SCAN, unlike the real metal; the moments lower that metal by about 25 meV per Lu atom), diamond Ge and O₂ molecules.", "A real form can lie above another if it is made at high pressure or temperature. DFT can also misrank two forms, as r²SCAN puts rutile above anatase, and hcp Co above bcc.", "The gap in r²SCAN is typically 20 to 30% too narrow, by our tests."], "structure": {"cell": {"a": 6.726, "c": 12.235}, "sites": [["Lu", "8b", 0.1271, 0.3559, 0.1143], ["Ge", "8b", 0.101, 0.1496, 0.6322], ["O", "4a", 0.8045, 0.8045, 0], ["O", "8b", 0.0362, 0.0783, 0.871], ["O", "8b", 0.0646, 0.6624, 0.1793], ["O", "8b", 0.1429, 0.3216, 0.2938]], "relaxed_in": "r²SCAN", "before_relaxation": {"source": "a calculated one from the Materials Project", "space_group": "P4_12_12", "cell": {"a": 6.688, "c": 12.158}, "sites": [["Lu", "8b", 0.1276, 0.3571, 0.1142], ["Ge", "8b", 0.1014, 0.1486, 0.6332], ["O", "4a", 0.8043, 0.8043, 0], ["O", "8b", 0.0384, 0.0795, 0.87], ["O", "8b", 0.0662, 0.6622, 0.1797], ["O", "8b", 0.1431, 0.3245, 0.2931]]}}, "values": {"formation_energy_eV_per_atom": -2.817, "energy_above_hull_meV_per_atom": 18, "cohesive_energy_eV_per_atom": 6.12, "band_gap_eV": 4.41, "gap_is_direct": true, "least_direct_gap_eV": 4.41, "density_g_per_cm3": 7.29, "volume_Å3_per_atom": 12.58, "magnetic_order": "none", "dimensions_of_bonding": 3, "is_polar": false, "nearest_neighbours_Å": {"Ge–O": 1.74, "Lu–O": 2.18}, "neighbours": {"Lu": "7 O at 2.18 to 2.51 Å [1 more O at 3.36 Å]", "Ge": "4 O (2 at 1.74, 1 at 1.76 and 1 at 1.78 Å) [GeO₄ tetrahedron, angles 95 to 126°]", "O1": "2 Ge at 1.76 Å (136° apart)", "O2": "1 Ge at 1.74 Å and 2 Lu at 2.18 and 2.32 Å", "O3": "1 Ge at 1.78 Å and 3 Lu (1 at 2.25, 1 at 2.34 and 1 at 2.51 Å)", "O4": "1 Ge at 1.74 Å and 2 Lu at 2.21 and 2.23 Å"}, "shortest_distances_of_other_pairs_Å": {"Lu–Ge": 3.19, "Ge–Ge": 3.27, "Lu–Lu": 3.54}, "lowest_mixture_of_other_formulas": [{"formula": "Lu6Ge4O17", "space_group": "P2/c", "share_of_atoms": 0.818, "formation_energy_eV_per_atom": -3.012, "structure_is_from": "the Materials Project"}, {"formula": "GeO2", "space_group": "P4_2/mnm", "share_of_atoms": 0.182, "formation_energy_eV_per_atom": -1.818, "structure_is_from": "the Materials Project"}], "energy_above_that_mixture_meV_per_atom": -23}, "measured": ["Measured at an unlisted temperature: a = 6.728 Å and c = 12.219 Å (Zubkov et al., Journal of Solid State Chemistry, 2010; COD 1563634). The relaxed volume is 0.1% larger. Only the cell is compared, since that entry's coordinates are uncertain.", "Measured: volume 12.43 Å³/atom (diffraction)."], "notes_on_the_results": {"notes": ["Through its 7 O, Lu shares edges with 5 Lu and 1 Ge, and corners with 5 Ge. Through its 4 O, Ge shares an edge with 1 Lu, and corners with 5 Lu and 1 Ge (Ge–O–Ge 136°).", "The crystal lies 18 meV per atom above another structure of this formula, one built by analogy with a form of Ho₂Ge₂O₇, in space group Fd-3m. That structure has a formation energy of −2.836 eV per atom and 10.7 Å³ per atom, and is listed with 22 atoms in its primitive cell. On its own mesh of k-points, that structure's gap is 4.1 eV in r²SCAN.", "The relaxed crystal is itself among the listed phases, one from the Materials Project, and the Materials Project or the COD lists a sample in its space group.", "No moments survive from a start with parallel spins.", "The band gap is direct, at Γ."]}, "run_times": {"relaxation_and_ground_state": ["The learned potential PET-MAD, first guess at the structure, which DFT may not use (44 atoms): 15 s on 4 vCPUs (AMD EPYC).", "r²SCAN single point (44 atoms, 16 k-points, spin-polarised): 45 s on 4 vCPUs (AMD EPYC).", "r²SCAN single point (44 atoms, 64 k-points): 24 s on 16 vCPUs (AMD EPYC).", "r²SCAN relaxation (44 atoms, 16 k-points, 5 steps): 18 s on 16 vCPUs (AMD EPYC).", "r²SCAN single point with band energies (44 atoms, 16 k-points, bands at 30 k-points): 22 s on 16 vCPUs (AMD EPYC).", "r²SCAN single point with band energies (44 atoms, 16 k-points, bands at 3 k-points): 31 s on 4 vCPUs (AMD EPYC).", "Together these used 23 vCPU-minutes."]}}